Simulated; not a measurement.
{"formula": "Ag5Au6Sn", "space_group": "Immm", "property": "orbital make-up of the electronic states", "method": {"name": "r²SCAN, with Löwdin's projections of the states", "program": "our DFT code", "known_error": "In our tests on 61 crystals, our DFT code and VASP agreed within 0.05 eV on a centre and 1 point on a share nine times in ten, but another choice of orbitals often changes a share by 10 to 60% of itself, and typically moves a centre by 0.1 eV, or by 0.3 for an early metal's d and 0.7 for a metal's p."}, "notes": ["Our DFT code projects the states on free atoms' orbitals, made orthogonal by Löwdin's method, and our own script averages over energy, so counts and shares are approximate.", "A shell's centre is the mean energy of the middle 80% of its filled states, over all its element's atoms, and its marks are the means around their 10% and 90% points. Its count includes its share of the bonds, so a formally empty shell has one too.", "Energies are from the Fermi level, and states are counted down to −12 eV, or −17 for Sn 5s and Sn 5p. A shell may have gaps between its marks, so its centre is a mean and needn't be a level. Weight in a distant band can pull a mark far out, and the centre too.", "Densities of states are of both spins, and are converged to about 5%, except beside narrow peaks and in dips. Those at the Fermi level are averaged over about 0.1 eV, so beside a steep edge they take in its tail.", "These states are calculated without spin–orbit coupling, which would split Au 5d and Sn 5p."], "caution": "Some of these results are doubtful; see the notes after them.", "values": {"filled_shells": {"Ag 4d": {"electrons_per_atom": 9.9, "centre_eV": -4.68, "lower_mark_eV": -6.2, "upper_mark_eV": -3.1}, "Au 5d": {"electrons_per_atom": 9.8, "centre_eV": -4.45, "lower_mark_eV": -6.2, "upper_mark_eV": -2.8}, "Sn 5s": {"electrons_per_atom": 1.7, "centre_eV": -7.51, "lower_mark_eV": -10.1, "upper_mark_eV": -1.4}, "Sn 5p": {"electrons_per_atom": 3.0, "centre_eV": -4.1, "lower_mark_eV": -7.2, "upper_mark_eV": -0.5}}, "states_at_the_fermi_level_per_eV_per_atom": 0.28, "mean_states_per_eV_per_atom_in_ranges_from_the_fermi_level": {"−1.5 to 0 eV": 0.28, "−0.3 to 0 eV": 0.28, "0 to 0.3 eV": 0.28, "0 to 1.5 eV": 0.26}, "shares_at_the_fermi_level_percent": {"Sn 5p": 18, "Au 5d": 15, "Ag 4d": 7, "Sn 5s": 3, "the rest": 57}, "states_at_the_fermi_level_per_eV_per_atom_of_its_element": {"Ag 4d": 0.047, "Au 5d": 0.086, "Sn 5s": 0.1, "Sn 5p": 0.6}}, "structure": {"cell": {"a": 4.186, "b": 8.151, "c": 12.56}, "sites": [["Ag", "2a", 0, 0, 0], ["Ag", "4i", 0, 0, 0.3265], ["Ag", "4j", 0.5, 0, 0.1634], ["Au", "4h", 0, 0.2502, 0.5], ["Au", "8l", 0, 0.2505, 0.1679], ["Sn", "2d", 0.5, 0, 0.5]], "relaxed_in": "r²SCAN", "starting_structure": "a calculated one from the Alexandria database"}, "ground_state": {"method": "r²SCAN", "program": "our DFT code", "energy_above_hull_meV_per_atom": 32, "magnetic_order": "none"}, "notes_on_the_results": {"notes": ["Within 1.5 eV of the Fermi level the density of states, per eV and atom and averaged over about 0.1 eV, is highest (0.30) at −0.60 eV. Within 1.5 eV of the Fermi level it is lowest (0.24) at −1.10 eV.", "The rest of the states lies in shells that aren't named, such as most elements' outer s, or in no orbital, as between the atoms. At the Fermi level it is so large that the named shells are a poor description. Most metals' empty p shells aren't projected on, so their neighbours' counts and shares take in part of that weight."]}, "run_times": {"this_property": ["Our DFT code, r²SCAN single point with density of states (12 atoms, 10×10×10 k-mesh, 18×18×18 k-mesh for the density of states): 3.2 min on 16 vCPUs (Intel Xeon)."]}}